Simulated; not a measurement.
{"formula": "MgCoMnO4", "space_group": "P2/m", "property": "infrared spectrum", "method": {"name": "r²SCAN+U (U = 2.3 eV on Co and 1.7 eV on Mn), from the harmonic vibrations at Γ and the Born charges, with those charges from Berry phases, and with the electronic permittivity in HSE06", "program": "dft", "known_error": "In our tests of r²SCAN on 200 measured infrared and Raman lines of 41 crystals, half of the frequencies were within 1.6% and nine in ten within 7%, soft ones worst, but no intensity was compared with a measurement; none of those tests was on a magnet."}, "notes": ["In our tests HSE06's electronic permittivity was 5% below the measured one in MnO, and 7 to 25% below PBEsol+U's in four oxides.", "By symmetry, the optical modes are 4Ag + 2Bg, seen in Raman spectra alone; and 4Au + 8Bu, seen in infrared spectra alone.", "Only a few kinds of bond are examined in naming a mode's motion, so it may also stretch others.", "The lines are at their harmonic, transverse frequencies. Stability away from Γ wasn't calculated. Intensities are areas, averaged over directions and for a mole of the formula as it's written. A relative one has the largest as 100, and is null where symmetry forbids the line. Brackets give the direction of the field that is absorbed. Only the main shares of the kinetic energy are given.", "The remaining notes are on the crystal's structure and ground state.", "In our tests on oxides, the gap in r²SCAN with a U missed measured ones by 0.5 eV on average, and was about as often too wide as too narrow.", "r²SCAN+U can choose the wrong magnetic order, or give one to a crystal that really has none."], "caution": "The crystal's structure or ground state is in some doubt; see the notes after the results.", "values": {"infrared_active_lines": 12, "strongest_line_cm-1": 414, "its_intensity_km_per_mol": 2332, "total_intensity_km_per_mol": 4742, "highest_polar_longitudinal_frequency_cm-1": 704, "lines": [{"frequency_cm-1": 138, "symmetry": "Bu (⊥ b)", "relative_intensity": 0, "raman_active": false, "kinetic_energy": "Co 52%, Mn 23%, Mg 16%"}, {"frequency_cm-1": 197, "symmetry": "Au (∥ b)", "relative_intensity": 0, "raman_active": false, "kinetic_energy": "Co 66%, Mn 22%"}, {"frequency_cm-1": 266, "symmetry": "Bu (⊥ b)", "relative_intensity": 0, "raman_active": false, "kinetic_energy": "Mg 42%, Mn 28%, Co 20%"}, {"frequency_cm-1": 269, "symmetry": "Au (∥ b)", "relative_intensity": 0, "raman_active": false, "kinetic_energy": "Mg 69%, Mn 21%"}, {"frequency_cm-1": 293, "symmetry": "Bu (⊥ b)", "relative_intensity": 7, "raman_active": false, "kinetic_energy": "Co 56%, Mg 25%"}, {"frequency_cm-1": 328, "symmetry": "Ag", "relative_intensity": null, "raman_active": true, "kinetic_energy": "O 100%"}, {"frequency_cm-1": 389, "symmetry": "Bg", "relative_intensity": null, "raman_active": true, "kinetic_energy": "O 100%"}, {"frequency_cm-1": 402, "symmetry": "Bu (⊥ b)", "relative_intensity": 24, "raman_active": false, "kinetic_energy": "Mg 55%, O 34%"}, {"frequency_cm-1": 414, "symmetry": "Au (∥ b)", "relative_intensity": 100, "raman_active": false, "kinetic_energy": "O 66%, Mn 30%", "motion": "stretches Mn–O"}, {"frequency_cm-1": 438, "symmetry": "Bu (⊥ b)", "relative_intensity": 26, "raman_active": false, "kinetic_energy": "O 72%, Mg 25%"}, {"frequency_cm-1": 463, "symmetry": "Bg", "relative_intensity": null, "raman_active": true, "kinetic_energy": "O 100%", "motion": "stretches Mn–O"}, {"frequency_cm-1": 471, "symmetry": "Au (∥ b)", "relative_intensity": 5, "raman_active": false, "kinetic_energy": "O 86%"}, {"frequency_cm-1": 504, "symmetry": "Ag", "relative_intensity": null, "raman_active": true, "kinetic_energy": "O 100%", "motion": "stretches Mn–O"}, {"frequency_cm-1": 522, "symmetry": "Bu (⊥ b)", "relative_intensity": 7, "raman_active": false, "kinetic_energy": "O 83%"}, {"frequency_cm-1": 574, "symmetry": "Ag", "relative_intensity": null, "raman_active": true, "kinetic_energy": "O 100%"}, {"frequency_cm-1": 581, "symmetry": "Bu (⊥ b)", "relative_intensity": 16, "raman_active": false, "kinetic_energy": "O 54%, Mn 36%", "motion": "stretches Mn–O"}, {"frequency_cm-1": 592, "symmetry": "Bu (⊥ b)", "relative_intensity": 16, "raman_active": false, "kinetic_energy": "O 60%, Mn 36%", "motion": "stretches Mn–O"}, {"frequency_cm-1": 610, "symmetry": "Ag", "relative_intensity": null, "raman_active": true, "kinetic_energy": "O 100%", "motion": "stretches Mn–O"}]}, "structure": {"cell": {"a": 5.175, "b": 2.913, "c": 5.134, "beta": 108.88}, "sites": [["Mg", "1a", 0, 0, 0], ["Co", "1g", 0.5, 0, 0.5], ["Mn", "1f", 0, 0.5, 0.5], ["O", "2m", 0.2075, 0, 0.71], ["O", "2n", 0.2221, 0.5, 0.2692]], "relaxed_in": "r²SCAN+U (U = 2.3 eV on Co and 1.7 eV on Mn)", "starting_structure": "a calculated one from the Materials Project"}, "ground_state": {"method": "r²SCAN+U", "program": "dft", "energy_above_hull_meV_per_atom": 30, "magnetic_order": "antiferromagnetic"}, "notes_on_the_results": {"notes": ["The Born charges, as means over directions and each element's atoms, are 2.05 for Mg, 2.07 for Co, 3.63 for Mn and −1.94 for O. A line's dipole needn't follow from the mean Born charges, since their principal values run from 1.15 to 3.08 for Mg, from 1.06 to 3.08 for Co, from 1.60 to 5.90 for Mn and from −3.17 to −1.27 for O.", "The remaining notes are on the crystal's structure and ground state.", "In rougher runs, whose k-points may differ, another magnetic order lies only 0.5 meV per Co or Mn atom above the one that is given, and has a gap in r²SCAN+U that is about 0.3 eV narrower."]}, "run_times": {"this_property": ["r²SCAN+U finite-difference Γ-point phonons with their ground state (14 atoms, 120 k-points, spin-polarised): 4.4 min on 16 vCPUs (Intel Xeon).", "r²SCAN+U single point with Berry-phase polarisation, 15 runs (14 atoms, 180 k-points, spin-polarised): 10 to 45 s each on 16 vCPUs, summing to 6.8 min.", "HSE06 single point (14 atoms, 36 k-points, spin-polarised): 86 s on 16 vCPUs (AMD EPYC).", "HSE06 DFPT permittivity and Born charges with their ground state (14 atoms, 36 k-points, further k-points of its own for the field's response, spin-polarised): 6.3 min on 16 vCPUs (Intel Xeon).", "Together these used 5.1 vCPU-hours."]}}